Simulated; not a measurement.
{"formula": "Rh6Sn5B2", "space_group": "P-62m", "property": "surface energy and work function", "of": {"face": "(1 1 -2 0)", "terminations": ["half a plane of Sn, with 2 Sn at 0.69 Å beneath it as cut", "half a plane of Sn, with Sn2B2 at 0.64 Å beneath it as cut"]}, "method": {"name": "r²SCAN on a slab", "program": "dft", "known_error": "In our r²SCAN tests, work functions were 0.2 eV too low on average and up to 0.7 (37 faces of 16 crystals), and five elements' mean surface energies within 21% of measurement; compounds' are untested."}, "notes": ["The surface stress is rough: in our test on one face of a metal, it went from 0.8 to 1.9 N/m with the mesh and the thickness.", "The cut leaves half of one plane on each side, and a face that ends in a whole plane can have very different values.", "The cut breaks 17.2 Rh–Sn (2.68 to 2.87 Å), 6.3 Rh–B (2.16 to 2.18 Å), 6.3 Rh–Rh (2.89 Å) and 3.9 Sn–B (2.66 Å) bonds per nm², besides 9.4 Sn–Sn (3.44 Å) contacts, for the two new faces together.", "The slab's two sides differ, so its energy and stress are their means, and any pair of numbers is in the order of the terminations.", "The slab is bare and stoichiometric. A learned potential (PET-OMat) chose its cut and starting positions, from which r²SCAN relaxed it, with its middle held. A reconstruction may have been missed, and no other thickness was tried.", "The values leave out spin–orbit coupling."], "structure": {"cell": {"a": 6.603, "c": 5.582}, "sites": [["Rh", "6i", 0.2523, 0, 0.2471], ["Sn", "2c", "1/3", "2/3", 0], ["Sn", "3g", 0.5971, 0, 0.5], ["B", "1a", 0, 0, 0], ["B", "1b", 0, 0, 0.5]], "relaxed_in": "r²SCAN", "starting_structure": "a measured one from the Crystallography Open Database", "slab": {"atoms": 104, "thickness_A": 13.2, "surface_cell": {"a": 5.58, "b": 22.87, "gamma": 90.0}}}, "values": {"mean_surface_energy_J_per_m2": 1.24, "work_function_eV": [4.48, 4.62], "mean_tensile_surface_stress_averaged_over_directions_N_per_m": 0.6, "outer_atoms_move_out_from_slab_middle_A": [{"Sn": -0.02}, {"Sn": 0.09}]}, "ground_state": {"method": "r²SCAN", "program": "dft", "energy_above_hull_meV_per_atom": 0, "magnetic_order": "none"}, "notes_on_the_results": {"notes": ["Another cut of this face gives 1.2 J/m², as the mean of its two sides."]}, "run_times": {"this_property": ["The learned potential PET-OMat, first guess at the structure, which DFT may not use (13 atoms): 8 s on 4 vCPUs (AMD EPYC).", "The learned potential PET-OMat, screening and relaxations of candidate slabs, 3 runs (at most 112 atoms): from 48 s (1 face) to 2.1 min (12 faces) on 16 vCPUs, summing to 4.5 min.", "r²SCAN relaxation in a fixed cell, 5 runs (cell with vacuum): from 21 s (26 atoms, 36 k-points, 4 steps) to 3.1 min (104 atoms, 14 k-points, 5 steps) on 16 vCPUs (AMD EPYC), summing to 7.3 min.", "r²SCAN single point, 10 runs: from 12 s (13 atoms, 972 k-points) to 3.1 min (104 atoms, 30 k-points, cell with vacuum) on 16 vCPUs (AMD EPYC), summing to 13 min.", "Together these used 6.6 vCPU-hours.", "These runs were for 5 cuts of its faces together."]}}